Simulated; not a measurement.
{"formula": "BeSe", "space_group": "F-43m", "property": "relaxed structure and ground state", "method": {"name": "BEEF-vdW", "program": "VASP 6.6.1", "in_general": "The crystal is relaxed with density functional theory in VASP, a plane-wave PAW code, using BEEF-vdW, a nonlocal van der Waals functional that was trained on molecules, solids and surfaces, with spin. DFT starts from a learned potential's guess (PET-MAD or PET-OMat) where that lies near the starting structure, and from the starting structure too where the guess goes far. A few collinear magnetic orders are tried wherever a moment survives, and the relaxation keeps the starting symmetry unless such an order lowers it. All this is at 0 K, for perfectly ordered crystals, without zero-point energy, spin–orbit coupling or a Hubbard U. VASP gives the energies, forces and stresses, and our own optimiser moves the atoms and the cell, with the stress corrected for the finite cutoff."}, "values": {"volume_Å3_per_atom": 17.55, "density_g_per_cm3": 4.16, "formation_energy_eV_per_atom": -0.777, "band_gap_eV": 2.89, "least_direct_gap_eV": 4.27, "magnetic_order": "none"}, "structure": {"cell": {"a": 5.197}, "sites": [["Be", "4a", 0, 0, 0], ["Se", "4c", 0.25, 0.25, 0.25]], "relaxed_in": "BEEF-vdW", "starting_structure": "a calculated one from the Materials Project", "before_relaxation": {"space_group": "F-43m", "cell": {"a": 5.168}, "sites": [["Be", "4a", 0, 0, 0], ["Se", "4c", 0.25, 0.25, 0.25]]}}, "notes_on_the_results": {"notes": ["Relaxed BeSe: space group F-43m, 2 atoms in the primitive cell, 17.55 Å³ per atom, 4.16 g/cm³", "Neighbours: Be has 4 Se at 2.25 Å [BeSe₄ tetrahedron]. Se has 4 Be at 2.25 Å. The shortest Be–Be distance is 3.68 Å.", "Formation energy: −0.777 eV per atom, from hcp Be (space group P6_3/mmc) and trigonal Se (space group P3_121).", "Magnetism: no moments survive from a start with parallel spins.", "Band gap (BEEF-vdW): 2.89 eV, indirect, from Γ to X. The least direct gap is 4.27 eV, at Γ."]}, "run_times": {"this_calculation": ["VASP, BEEF-vdW single point, 2 runs (2 atoms): 9 s (5×5×5 k-mesh, spin-polarised, light settings) and 9 s (8×8×8 k-mesh) on 16 vCPUs.", "The learned potential PET-OMat, finite-difference Hessian to precondition DFT's relaxation (2 atoms): 9 s on 4 vCPUs (AMD EPYC).", "VASP, BEEF-vdW relaxation (2 atoms, 5×5×5 k-mesh, 3 steps): 16 s on 16 vCPUs (AMD EPYC).", "VASP, BEEF-vdW single point with band energies (2 atoms, 6×6×6 k-mesh, bands at 79 k-points): 14 s on 16 vCPUs (AMD EPYC).", "Together these used 13 vCPU-minutes."]}}